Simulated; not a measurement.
{"formula": "Cu2InAlS4", "space_group": "I-42m", "property": "point defect", "of": {"defect": "Cu vacancy"}, "method": {"name": "DD-RSH-CAM supercell at one k-point, with the atoms held where r²SCAN left them after a search in PBEsol, and corrected for its size", "program": "VASP 6.6.1, with our DFT code for the band gap and the permittivities, and pydefect 0.10.1 for the correction", "known_error": "This sort of defect wasn't checked systematically, but donors' levels deeper than 0.1 eV were 0.4 eV from measured ones on average, and anion vacancies' 0.2 eV."}, "notes": ["Charges from +1 to −1 were calculated, in a supercell of 48 atoms whose images lie 10.1 Å apart. There, at one mean-value k-point, away from Γ, VASP relaxed six defect structures with PBEsol, and then, with r²SCAN, the best at each charge that the defect held. A relaxation stops, often at its first step in the second functional, once it is predicted to gain under 4 meV more in the first or 8 meV in the second, and that gain is counted. One that runs out of steps may have up to 50 meV left. The size correction (after Kumagai and Oba) uses a static permittivity of 8.7 to 9.8 by axis.", "A shallow level's depth isn't the hybrid's own, since the model takes its mass and permittivity from the study in r²SCAN.", "The remaining notes are on the crystal's structure and ground state.", "r²SCAN puts Cu's and Ag's filled d levels too high, so such a compound's gap is typically 0.6 to 1.1 eV too narrow, and can close."], "caution": "Some of these results are doubtful; see the notes after them.", "values": {"host_band_gap_eV": 2.41, "stable_charges": [0, -1], "transition_levels": [{"charges": "0/-1", "above_valence_band_eV": 0.14, "below_conduction_band_eV": 2.27, "kind": "shallow acceptor"}]}, "structure": {"cell": {"a": 5.416, "c": 10.739}, "sites": [["Cu", "4d", 0, 0.5, 0.25], ["In", "2a", 0, 0, 0], ["Al", "2b", 0, 0, 0.5], ["S", "8i", 0.2325, 0.2325, 0.3689]], "relaxed_in": "r²SCAN", "starting_structure": "a calculated one from the Alexandria database"}, "ground_state": {"method": "r²SCAN", "program": "our DFT code", "energy_above_hull_meV_per_atom": 4, "magnetic_order": "none"}, "notes_on_the_results": {"notes": ["VASP then ran DD-RSH-CAM on two of the defect's structures and on the perfect cell, with the atoms held. Those are the states that were stable in r²SCAN or might become so, and the hybrid hasn't tested any other charge. The valence-band top is the perfect cell's highest level, moved by r²SCAN's step from its k-point to the true top, and the gap of 2.4 eV is DD-RSH-CAM's by our DFT code. DD-RSH-CAM's share of exact exchange falls from 100% at short range to 15% at long range, which is the inverse of the crystal's electronic permittivity, and is half way between at 0.4 Å. In our tests DD-RSH-CAM gives Cu₂O its measured gap, but makes those of CuCl, CuBr and CuI 0.5 to 0.8 eV too wide.", "As the Fermi level rises through the gap, the defect's charge goes from 0 to −1. (0/−1) is shallow: no deeper state of its hole was found, and a hydrogen-like model with a calculated band mass of 0.89 free-electron masses binds it by roughly 0.14 eV. No positive state was found to be stable in the gap.", "Counting from the valence-band top, the study from r²SCAN's energies, in HSE06's gap of 1.8 eV, has (0/−1) shallow, about 0.14 eV from the valence-band top by a hydrogen-like model.", "At a charge of −1, its 4 nearest S (at first 2.31 Å away) move about 0.05 Å inwards.", "In DD-RSH-CAM some of the charge is in a band at a charge of 0, so that state is left out.", "These further numbers aren't settled. A state at a charge of 0 isn't counted, since some of the charge is in a band. If it is counted, then by DD-RSH-CAM's own states, at 0 and −1, (0/−1) lies 0.38 eV above the valence-band top. The energy of so spread a hole depends on the cell. At its one k-point, the perfect crystal's highest filled level lies 0.09 eV below the valence-band top, and the hole gains up to 0.27 eV by exchange with itself."]}, "run_times": {"this_property": ["Our DFT code, r²SCAN DFPT permittivity and Born charges with their ground state (8 atoms, 147 k-points, 9×9×9 k-mesh for the density and further k-points of its own for the field's response): 41 s on 16 vCPUs (AMD EPYC).", "Our DFT code, RPA@r²SCAN dielectric matrix at one q-point with its ground state (8 atoms, 4 k-points, 657 empty bands, 150 eV screening cutoff): 11 s on 16 vCPUs (AMD EPYC).", "Our DFT code, DD-RSH-CAM single point (8 atoms, 5×5×5 k-mesh): 43 s on 16 vCPUs (AMD EPYC).", "Our DFT code, DD-RSH-CAM's screened stand-in single point with band energies (8 atoms, 5×5×5 k-mesh, bands at 1 k-point): 54 s on 16 vCPUs (AMD EPYC).", "Our DFT code, r²SCAN single point (8 atoms, 75 k-points): 8 s on 4 vCPUs (AMD EPYC).", "Our DFT code, HSE06 single point with band energies (8 atoms, 5×5×5 k-mesh, bands at 1 k-point): 44 s on 16 vCPUs (AMD EPYC).", "Our DFT code, r²SCAN single point with band energies (8 atoms, 147 k-points, bands at 4 k-points): 9 s on 4 vCPUs (AMD EPYC).", "Our DFT code, r²SCAN DFPT Γ-point phonons, permittivity and Born charges with their ground state (8 atoms, 147 k-points, 9×9×9 k-mesh for the density and further k-points of its own for the field's response): 49 s on 16 vCPUs (AMD EPYC).", "pydefect, finite-size charge corrections, 6 runs: 2 to 3 s each on 4 vCPUs, summing to 13 s.", "Its runs, timed or not, include those on the perfect crystal, and the semilocal search for the defect's structures."]}}